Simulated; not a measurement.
{"formula": "RuCu2Zn8", "space_group": "C2/m", "property": "Bader charges", "method": {"name": "r²SCAN, with Bader's analysis of the density", "program": "our DFT code", "known_error": "In our tests on over 100 crystals, our DFT code's and VASP's mean charges of an element differed by 0.01 e in the median, and by about 0.3 e at most, in perchlorates, where our DFT code's match a calculation with all the electrons."}, "notes": ["Sites are numbered by element in the order of the structure's list, and are given only where an element's atoms differ by 0.05 e or more.", "A Bader charge is not an oxidation state: in a salt it's usually smaller, and in an alloy it also counts how the atoms share the space.", "Our own script averages the atoms' charges, and gives any maximum of the density on a bond between two like atoms of a non-metal or metalloid to those atoms.", "Electrons between the atoms, as in an electride, count as an atom's unless the density has a maximum there."], "caution": "The crystal's structure or ground state is in some doubt; see the notes after the results.", "structure": {"cell": {"a": 13.799, "b": 3.638, "c": 6.088, "beta": 107.54}, "sites": [["Ru", "2a", 0, 0, 0], ["Cu", "4i", 0.2697, 0, 0.3592], ["Zn", "4i", 0.0972, 0, 0.4572], ["Zn", "4i", 0.1813, 0, 0.9079], ["Zn", "4i", 0.3612, 0, 0.8149], ["Zn", "4i", 0.4547, 0, 0.2716]], "relaxed_in": "r²SCAN", "starting_structure": "a calculated one from the Alexandria database"}, "values": {"mean_charges_e": {"Ru": -0.59, "Cu": -0.19, "Zn": 0.12}, "charges_of_unlike_sites_e": {"Zn1": 0.14, "Zn2": 0.07, "Zn3": 0.19, "Zn4": 0.09}, "mean_basin_volumes_Å3": {"Ru": 17.5, "Cu": 13.1, "Zn": 12.7}}, "ground_state": {"method": "r²SCAN", "program": "our DFT code", "energy_above_hull_meV_per_atom": 55, "magnetic_order": "ferromagnetic", "kind_of_order_is_decided_in_this_method": false}, "notes_on_the_results": {"notes": ["The remaining notes are on the crystal's structure and ground state.", "Started from a learned potential's guess instead, DFT relaxes the crystal into another form, with space group Immm and 13.60 Å³ per atom, which is 5 meV per atom lower.", "The magnetic order is undecided, since the lowest states are too close to rank with confidence. DFT often gives a metal weak moments that the real one lacks, so this one's may not be real.", "The ground state leaves out spin–orbit coupling, which is strong on Ru, and can change or remove the moments, and with them the order and any gap."]}, "run_times": {"this_property": ["Our DFT code, r²SCAN single point with Bader charges (11 atoms, 768 k-points, spin-polarised): 50 s on 16 vCPUs (AMD EPYC)."]}}